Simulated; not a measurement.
{"formula": "MoN", "space_group": "P-6m2", "property": "vacancy", "of": {"defect": "N vacancy", "charge": 0}, "method": {"name": "r²SCAN supercell, relaxed in a fixed cell", "program": "dft", "known_error": "In 25 pure metals the vacancy's energy was 0.3 eV from the measured one on average and up to 1.1 eV off; no alloy or metallic compound was checked, and of magnetic compounds only two oxides, whose O vacancies were 0.3 and 0.9 eV too high."}, "notes": ["It is in a supercell of 64 atoms that repeats every 9.5 Å.", "In the compound the chemical potential of N is at most its element's, and wherever it is lower, the vacancy costs less by as much."], "caution": "The crystal's structure or ground state is in some doubt; see the notes after the results.", "values": {"formation_energy_with_its_atom_put_in_its_element_eV": 0.19, "the_same_with_no_atom_moved_eV": 0.33, "element_as": "N₂ molecules", "change_of_net_moment_muB": 0.0}, "structure": {"cell": {"a": 2.862, "c": 2.84}, "sites": [["Mo", "1a", 0, 0, 0], ["N", "1d", "1/3", "2/3", 0.5]], "relaxed_in": "r²SCAN", "starting_structure": "a calculated one from the Open Quantum Materials Database"}, "ground_state": {"method": "r²SCAN", "program": "dft", "energy_above_hull_meV_per_atom": 140, "magnetic_order": "none"}, "notes_on_the_results": {"notes": ["Relaxing moves the nearest atoms: 6 Mo by 0.01 Å inwards on average.", "A learned potential (PET-OMat) gave DFT its first guess, and found no other low minimum by pushing the atoms around this vacancy.", "The remaining notes are on the crystal's structure and ground state.", "Another structure of this formula, a measured one (COD 1532798) in space group P6_3mc, lies 107 meV per atom below the crystal."]}, "run_times": {"this_property": ["The learned potential PET-OMat, relaxations of a supercell with a vacancy (63 atoms, 1 defect position): 21 s on 16 vCPUs (Intel Xeon).", "r²SCAN relaxation in a fixed cell, 2 runs (3×3×3 k-mesh, 4 steps): 31 s (63 atoms) and 33 s (64 atoms) on 16 vCPUs (AMD EPYC).", "r²SCAN single point, 3 runs (63 atoms): from 50 s (3×3×3 k-mesh, spin-polarised) to 1.8 min (6×6×6 k-mesh) on 16 vCPUs (AMD EPYC), summing to 3.6 min.", "r²SCAN single point, 3 runs: from 4 s (2 atoms, 864 k-points) to 82 s (63 atoms, 3×3×3 k-mesh) on 4 vCPUs (Intel Xeon), summing to 93 s.", "Together these used 87 vCPU-minutes.", "Its runs, timed or not, include those on the perfect crystal, but not any shared ones behind its element's energy."]}}